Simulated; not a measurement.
{"formula": "Fe2ScF9", "space_group": "P-3m1", "property": "altermagnetism and spin splitting", "method": {"name": "r²SCAN+U (U = 2.5 eV on Fe)", "program": "dft", "known_error": "Its classing of a given order agreed with a second analysis for all 137 antiferromagnets in our tests, so it is as sure as the calculated order and structure."}, "notes": ["In the calculated order, spins are opposed in all of the Fe–Fe pairs at 3.87 Å and in none at 5.53 Å. The real crystal's pattern can be another.", "The remaining notes are on the crystal's structure and ground state.", "In our tests on five chlorides and bromides, the gap in r²SCAN with a U was up to 1.5 eV too narrow. We have tested no fluoride, whose gap may be several eV too narrow.", "r²SCAN+U can choose the wrong magnetic order, or give one to a crystal that really has none."], "values": {"is_altermagnet": false, "largest_spin_moment_within_a_sphere_μB": 4.1}, "structure": {"cell": {"a": 5.535, "c": 6.786}, "sites": [["Fe", "2d", "1/3", "2/3", 0.3394], ["Sc", "1a", 0, 0, 0], ["F", "3f", 0.5, 0, 0.5], ["F", "6i", 0.1702, 0.8298, 0.1729]], "relaxed_in": "r²SCAN+U (U = 2.5 eV on Fe)", "starting_structure": "a calculated one, made by putting other elements into a structure from the Materials Project or the Crystallography Open Database and relaxing it with the learned potential PET-OMat"}, "ground_state": {"method": "r²SCAN+U", "program": "dft", "energy_above_hull_meV_per_atom": 12, "magnetic_order": "antiferromagnetic"}, "notes_on_the_results": {"notes": ["It isn't an altermagnet, since an inversion takes one spin's atoms to the other's, which makes the two spins' bands the same at every k-point. None of the orders that were searched is one."]}}